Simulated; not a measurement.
{"formula": "Y3ScIn4", "space_group": "P4/mmm", "property": "relaxed structure and formation energy", "method": {"name": "r²SCAN", "program": "dft", "known_error": "On alloys and other crystals with few anions or none in our tests, it missed measured formation enthalpies by 0.05 eV per atom and volumes by 1.5% on average. Its competing phases and elements may have used any of our builds. Put on one zero, their energies agreed within 0.13 meV per atom in nine of ten, but about one magnetic run in fifty ended in another state."}, "notes": ["DFT took every step of the relaxation. No distortion of lower symmetry was looked for, except any that an order of spins or orbitals brings, so the crystal may be unstable against one.", "The hull is built from a list of measured and predicted phases of these elements, in the same method. Most of those were relaxed by a learned potential and then loosely by DFT, which in a few left the potential's cell as it was.", "In our tests the cohesive energies of 22 transition metals missed by 0.4 eV per atom on average, and a compound carries its elements' errors in proportion.", "The states at the Fermi level are averaged over about 0.1 eV.", "A label such as Y1 counts that element's sites, in the structure's order.", "The formation energy is relative to hcp Y (ferromagnetic in r²SCAN, unlike the real metal; the moments lower that metal by about 40 meV per Y atom), hcp Sc (ferromagnetic in r²SCAN, unlike the real metal; the moments lower that metal by about 40 meV per Sc atom) and tetragonal In."], "values": {"formation_energy_eV_per_atom": -0.577, "energy_above_hull_meV_per_atom": 27, "cohesive_energy_eV_per_atom": 3.83, "band_gap_eV": 0.0, "states_at_fermi_level_per_eV_per_atom": 0.51, "unenhanced_sommerfeld_coefficient_mJ_per_K2_per_mol_of_atoms": 1.19, "density_g_per_cm3": 6.3, "volume_Å3_per_atom": 25.42, "magnetic_order": "none", "dimensions_of_bonding": 3, "is_polar": false, "nearest_neighbours_Å": {"Sc–In": 3.09, "Y–In": 3.25}, "neighbours": {"Y1": "8 In at 3.26 Å and 4 Y at 3.67 Å", "Y2": "8 In at 3.25 Å, 1 Sc at 3.64 Å and 4 Y at 3.67 Å", "Sc": "8 In at 3.09 Å, 2 Y at 3.64 Å and 4 Sc at 3.67 Å", "In1": "8 Y (4 at 3.25 and 4 at 3.26 Å) and 4 In at 3.67 Å", "In2": "4 Sc at 3.09 Å, 4 Y at 3.25 Å and 5 In (1 at 3.35 and 4 at 3.67 Å)"}, "lowest_mixture_of_other_formulas": [{"formula": "YIn", "space_group": "Cmcm", "share_of_atoms": 0.75, "formation_energy_eV_per_atom": -0.621, "structure_is_by_analogy": true}, {"formula": "ScIn", "space_group": "P4/mmm", "share_of_atoms": 0.25, "formation_energy_eV_per_atom": -0.556, "structure_is_from": "the Materials Project"}], "energy_above_that_mixture_meV_per_atom": 27, "lower_form_from_a_second_start": {"space_group": "P4/mmm", "cell": {"a": 3.399, "c": 17.506}, "sites": [["Y", "1a", 0, 0, 0], ["Y", "2g", 0, 0, 0.2566], ["Sc", "1b", 0, 0, 0.5], ["In", "2h", 0.5, 0.5, 0.1282], ["In", "2h", 0.5, 0.5, 0.3846]]}}, "structure": {"cell": {"a": 3.666, "c": 15.133}, "sites": [["Y", "1a", 0, 0, 0], ["Y", "2g", 0, 0, 0.2595], ["Sc", "1b", 0, 0, 0.5], ["In", "2h", 0.5, 0.5, 0.1302], ["In", "2h", 0.5, 0.5, 0.3895]], "relaxed_in": "r²SCAN", "before_relaxation": {"source": "a calculated one from the Alexandria database", "space_group": "P4/mmm", "cell": {"a": 3.683, "c": 15.144}, "sites": [["Y", "1a", 0, 0, 0], ["Y", "2g", 0, 0, 0.2595], ["Sc", "1b", 0, 0, 0.5], ["In", "2h", 0.5, 0.5, 0.1301], ["In", "2h", 0.5, 0.5, 0.3889]]}}, "notes_on_the_results": {"notes": ["Started from a learned potential's guess instead, DFT relaxes the crystal into another form, with space group P4/mmm and 25.28 Å³ per atom, which is 8 meV per atom lower. That form is ferrimagnetic, with moments of up to 0.27 μB within atomic spheres.", "Neighbours in that form: Y1 has 8 In at 3.29 Å and 4 Y at 3.40 Å [cuboctahedron]. Y2 has 8 In at 3.29 Å and 4 Y at 3.40 Å [cuboctahedron]. Sc has 8 In at 3.14 Å and 4 Sc at 3.40 Å [cuboctahedron]. In1 has 8 Y at 3.29 Å and 4 In at 3.40 Å [cuboctahedron]. In2 has 4 Sc at 3.14 Å, 4 Y at 3.29 Å and 4 In at 3.40 Å [cuboctahedron].", "The other values and the later notes are of the crystal, and not of that form.", "Another structure of this formula, one from Alexandria in space group P4/mmm too, with much the same sites, lies 6 meV per atom below the crystal. That structure has a formation energy of −0.583 eV per atom and 25.4 Å³ per atom, and is listed with 8 atoms in its primitive cell. On its own mesh of k-points, that structure's gap is zero in r²SCAN.", "The YIn in the mixture lies 17 meV per atom below a measured form, which is in space group Pm-3m (COD 1539397).", "No lower state came from starting with parallel or opposed spins."]}, "run_times": {"relaxation_and_ground_state": ["The learned potential PET-MAD, first guess at the structure, which DFT may not use (8 atoms): 21 s on 4 vCPUs (AMD EPYC).", "r²SCAN single point, 26 runs: from 7 s (8 atoms, 162 k-points, light settings) to 55 s (16 atoms, 98 k-points, spin-polarised, light settings) on 4 vCPUs (AMD EPYC), summing to 8.5 min.", "r²SCAN single point, 5 runs (16 atoms, spin-polarised, light settings): from 10 s (100 k-points) to 30 s (128 k-points) on 16 vCPUs (AMD EPYC), summing to 76 s.", "r²SCAN relaxation (8 atoms, 256 k-points, spin-polarised, 5 steps): 17 s on 16 vCPUs (AMD EPYC).", "r²SCAN relaxation, 3 runs (8 atoms): from 20 s (196 k-points, 4 steps) to 25 s (72 k-points, spin-polarised, 3 steps) on 4 vCPUs (AMD EPYC), summing to 66 s.", "r²SCAN single point with band energies (8 atoms, 256 k-points, bands at 123 k-points): 7 s on 16 vCPUs (AMD EPYC).", "Together these used 67 vCPU-minutes."]}}